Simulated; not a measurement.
{"formula": "Cs7Nb(SO4)6", "space_group": "R-3", "property": "electric field gradients and quadrupole couplings", "method": {"name": "r²SCAN", "program": "dft", "known_error": "In our tests on 74 crystals, 83 quadrupole couplings of various elements lay typically 10% from the measured ones, and within 25% four times in five, though small ones can be far off."}, "notes": ["The gradients are for atoms at rest. Vzz is the tensor's principal value of largest size. A coupling is the size of eQVzz/h, for the isotope's tabulated quadrupole moment Q (Stone, IAEA, INDC(NDS)-0833, 2021). A site's number counts its element's sites in the structure's order.", "The remaining notes are on the crystal's structure and ground state.", "In a wide-gap oxide of Ti, V, Nb, Ta, Mo or W, the gap in r²SCAN is typically 0 to 15% below the measured edge of absorption, by our tests."], "caution": "Some of these results are doubtful; see the notes after them.", "values": {"sites": {"Cs1": {"Vzz_1e21_V_per_m2": 4.52, "asymmetry": 0.0, "isotope": "133Cs", "quadrupole_coupling_size_MHz": 0.375, "highest_NQR_line_MHz": 0.08}, "Cs2": {"Vzz_1e21_V_per_m2": 7.0, "asymmetry": 0.88, "isotope": "133Cs", "quadrupole_coupling_size_MHz": 0.58, "highest_NQR_line_MHz": 0.114}, "Nb": {"Vzz_1e21_V_per_m2": -1.43, "asymmetry": 0.0, "Vzz_axis": "along c", "isotope": "93Nb", "quadrupole_coupling_size_MHz": 11.1, "highest_NQR_line_MHz": 1.85}, "S": {"Vzz_1e21_V_per_m2": 6.1, "asymmetry": 0.03, "isotope": "33S", "quadrupole_coupling_size_MHz": 10.2, "highest_NQR_line_MHz": 5.12}, "O1": {"Vzz_1e21_V_per_m2": 14.0, "asymmetry": 0.02, "isotope": "17O", "quadrupole_coupling_size_MHz": 8.65, "highest_NQR_line_MHz": 2.6}, "O2": {"Vzz_1e21_V_per_m2": 12.9, "asymmetry": 0.13, "isotope": "17O", "quadrupole_coupling_size_MHz": 7.97, "highest_NQR_line_MHz": 2.38}, "O3": {"Vzz_1e21_V_per_m2": 12.9, "asymmetry": 0.12, "isotope": "17O", "quadrupole_coupling_size_MHz": 7.96, "highest_NQR_line_MHz": 2.38}, "O4": {"Vzz_1e21_V_per_m2": 12.8, "asymmetry": 0.13, "isotope": "17O", "quadrupole_coupling_size_MHz": 7.92, "highest_NQR_line_MHz": 2.37}}}, "structure": {"cell": {"a": 16.601, "c": 9.432}, "sites": [["Cs", "3a", 0, 0, 0], ["Cs", "18f", 0.0321, 0.4382, 0.7564], ["Nb", "3b", 0, 0, 0.5], ["S", "18f", 0.0352, 0.1807, 0.7184], ["O", "18f", 0.007, 0.9066, 0.3798], ["O", "18f", 0.0283, 0.8442, 0.1615], ["O", "18f", 0.0394, 0.2561, 0.633], ["O", "18f", 0.0712, 0.8731, 0.7619]], "relaxed_in": "r²SCAN", "starting_structure": "a guess, made by putting other elements into another crystal's structure, and relaxing or resizing it with learned potentials"}, "ground_state": {"method": "r²SCAN", "program": "dft", "energy_above_hull_meV_per_atom": 0, "magnetic_order": "none"}, "notes_on_the_results": {"notes": ["By Löwdin's projections, Nb's d orbitals hold 2.94 electrons, and dxy + dx²−y² − (dxz + dyz)/2 − dz² is −0.04, with z along the axis of Vzz. These counts move charge from anions to cations, so they compare only between sites with like neighbours, and to about 0.03 electron. A positive imbalance makes Vzz more positive, but uneven p orbitals, which aren't counted, often outweigh it.", "Where the asymmetry is near 1, Vzz's sign and axis say little."]}, "run_times": {"this_property": ["r²SCAN single point with electric field gradients (38 atoms, 4×4×4 k-mesh): 20 s on 16 vCPUs (Intel Xeon).", "r²SCAN single point (38 atoms, 4×4×4 k-mesh): 27 s on 16 vCPUs (Intel Xeon).", "Together these used 13 vCPU-minutes."]}}